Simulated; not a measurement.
{"title": "The residual resistivity of RuAl (CsCl type) with C between the sites, 6.1 for each 100 of all its sites", "composition, at.%": {"Ru": 47.1, "Al": 47.1, "C": 5.8}, "the perfect crystal": "RuAl (CsCl type), Pm-3m (221)", "series": ["The residual resistivity of RuAl (CsCl type) with C between the sites", "The residual resistivity of RuAl (CsCl type) with defects, about 6 for each 100 of all the crystal's sites", "The residual resistivity of conductors with C between the sites, about 6 for each 100 of all the crystal's sites"], "method": "The Kubo–Greenwood formula, summed by our own script on the levels and velocities of plane-wave PAW DFT in VASP 6.6.1, in r²SCAN, PBEsol and LDA, all on structures that PBEsol relaxed at 520 eV on 2×2×2 k-points. Each method has one self-consistent run on each cell, on 8 other inequivalent k-points, at 400 eV, with a Gaussian smearing of 0.1 eV and the PBE PAW datasets C, Al and Ru. The runs have no spin, and no moments were tried. A periodic cell conducts perfectly by itself, so each one's conductivity, as a mean over directions, was summed with an added scattering rate η of 0.1 to 0.5 eV (a Lorentzian's half width), and fitted to 1/(ρ + aη) + cη. The result is the cells' mean ρ, and the extrapolation is our own. The atoms are at rest, so it leaves out phonons, as well as grain boundaries, surfaces, spin–orbit coupling and localisation beyond the cell.", "structures found by": "Three supercells of different shapes each had 106 Ru and 106 Al sites. In each, 13 C atoms were put at random, but at least 2.45 Å apart, on images of one place. That place is the lowest that the learned potential PET-MAD found for a lone one, by relaxing it from 4 holes and points between neighbours. Each cell was shaken and relaxed on PET-MAD, and PBEsol then relaxed its atoms and its cell. The disorder is frozen in, and wasn't annealed. We didn't calculate whether the crystal would hold so much, or would hold it in this form, so a real film may instead have other defects, clusters or a second phase.", "our tests": "We compared about 680 of our results with about 3 defects for each 100 sites, in PBEsol, with the dilute limit by another method and program, which they needn't match exactly. In hosts with ample carriers, about 530 defects with no spin gave a median of 0.99 times that limit, with four fifths between 0.78 and 1.22 times, and all between 0.3 and 2.5. Another 70 weak scatterers, whose limit is under 5 µΩ·cm, gave 0.8 to 2.3 times, and 34 that were run with spin 0.2 to 1.9. In semimetals and other hosts with few carriers, 46 gave 0.1 to 3.3 times. That leaves out the cases that we call unresolved and ten whose guests lay in another place, and no larger amount was compared. The functionals share these errors, so their spread is no bound on them.", "lab check": "This method narrowly passed its lab check on crystals. r²SCAN (or PBEsol, for three with moments) was off by a factor of 1.32 on average, where our limit for passing is 1.35, against the measured residual resistivities of 21 crystals with 2 to 26% of vacancies or solutes. It gave 0.6 to 1.3 times the measured value, but 3.5 times for one nitride whose perfect crystal is unstable. It put in the right order all ten pairs that differ only in amount, and whose measured values differ by over 20%. None had interstitials or exchanged atoms, and none was of NiAl, TiN, Ru, Mo, Rh or Ir.", "results": {"r²SCAN": {"the residual resistivity, in µΩ·cm": 29.4, "the same from each cell alone, µΩ·cm": [30.1, 31.7, 26.4], "the same from η of 0.2 to 0.6 eV, µΩ·cm": 31.4, "the same for the perfect crystal, which should give zero, µΩ·cm": 0.2, "states at the Fermi level, per eV and atom": 0.5, "the perfect crystal's states there": 0.78}, "PBEsol": {"the residual resistivity, in µΩ·cm": 28.9, "the same from each cell alone, µΩ·cm": [30.1, 31.6, 25.0], "the same from η of 0.2 to 0.6 eV, µΩ·cm": 30.9, "the same for the perfect crystal, which should give zero, µΩ·cm": 0.2, "states at the Fermi level, per eV and atom": 0.56, "the perfect crystal's states there": 0.81}, "LDA": {"the residual resistivity, in µΩ·cm": 28.9, "the same from each cell alone, µΩ·cm": [30.0, 31.7, 25.0], "the same from η of 0.2 to 0.6 eV, µΩ·cm": 30.9, "the same for the perfect crystal, which should give zero, µΩ·cm": 0.2, "states at the Fermi level, per eV and atom": 0.56, "the perfect crystal's states there": 0.81}}, "the methods' range, as % of their mean": 2, "the resistivity over the number of defects for each 100 of all the sites, µΩ·cm": {"r²SCAN": 4.8, "PBEsol": 4.7, "LDA": 4.7}, "the relaxed cells, in PBEsol": {"density, g/cm³": 7.85, "the perfect crystal's density, g/cm³": 8.06, "swelling over the perfect crystal with as many sites, % by volume (unsure by 0.5 points or more)": 3.9, "a guest's mean number of host atoms within 1.25 times its distance from the second nearest": {"Al": 2.0, "Ru": 4.0}, "the largest principal strain of any cell against the perfect crystal, at equal volumes, % (unsure by up to 2 points)": 1.1, "rms move of the atoms from their sites, Å": 0.18, "shortest and typical distance from an atom of the first element to the nearest of the second, Å": {"C–C": [3.07, 3.83], "C–Al": [1.89, 1.94], "C–Ru": [1.94, 2.01], "Al–Al": [2.39, 2.91], "Al–Ru": [2.39, 2.55], "Ru–Ru": [2.81, 2.9]}}, "the first cell": {"vectors, Å": [[-0.008, -12.195, 5.998], [3.003, -6.089, -11.982], [15.009, 3.054, 2.989]], "atoms, Å": [["C", 7.52, -9.12, -4.57], ["C", 1.5, -9.15, 4.5], ["C", 1.46, -6.08, -1.42], ["C", 4.53, -6.09, -1.46], ["C", 16.44, -9.16, -1.5], ["C", 10.51, -12.18, -1.48], ["C", 14.98, -10.69, 4.46], ["C", 7.5, -12.19, 1.45], ["C", 4.61, -10.73, 0.02], ["C", 16.46, -4.49, -2.99], ["C", 15.0, -1.54, 4.4], ["C", 7.52, -9.13, 4.53], ["C", 6.02, -7.57, -7.44], ["Al", 4.5, -10.6, -7.49], ["Al", 4.5, -16.81, -4.52], ["Al", 4.5, -13.75, -4.51], ["Al", 4.5, -13.83, -1.56], ["Al", 4.49, -10.69, -4.58], ["Al", 4.54, -10.78, -1.92], ["Al", 4.54, -10.61, 1.94], ["Al", 4.52, -10.73, 4.6], ["Al", 4.09, -7.56, -7.57], ["Al", 4.46, -7.6, -4.47], ["Al", 4.52, -8.02, -1.51], ["Al", 4.52, -7.62, 1.55], ["Al", 4.51, -7.54, 4.54], ["Al", 4.47, -4.6, -7.55], ["Al", 4.49, -4.52, -4.5], ["Al", 4.53, -4.15, -1.43], ["Al", 4.59, -4.49, 1.51], ["Al", 7.54, -10.69, -7.48], ["Al", 4.58, -13.81, 1.44], ["Al", 4.56, -1.49, -1.48], ["Al", 4.59, -1.53, 1.55], ["Al", 7.5, -16.8, -4.51], ["Al", 7.49, -13.79, -4.54], ["Al", 7.5, -13.86, -1.54], ["Al", 7.51, -11.06, -4.43], ["Al", 7.53, -10.63, -1.54], ["Al", 7.58, -10.26, 1.53], ["Al", 7.53, -11.08, 4.53], ["Al", 7.96, -7.55, -7.5], ["Al", 7.55, -7.18, -4.48], ["Al", 7.51, -7.57, -1.5], ["Al", 7.52, -7.5, 1.52], ["Al", 7.55, -7.18, 4.48], ["Al", 10.51, -13.72, -4.5], ["Al", 7.52, -4.58, -7.55], ["Al", 7.51, -4.56, -4.48], ["Al", 7.52, -4.53, -1.48], ["Al", 7.54, -4.56, 1.5], ["Al", 10.54, -10.62, -7.47], ["Al", 7.56, -1.93, -4.54], ["Al", 7.56, -1.61, -1.49], ["Al", 7.56, -1.54, 1.52], ["Al", 10.6, -7.6, -7.5], ["Al", 7.54, 1.48, 1.46], ["Al", 10.5, -14.13, -1.54], ["Al", 10.53, -10.64, -4.46], ["Al", 10.51, -10.23, -1.49], ["Al", 10.48, -10.57, 1.47], ["Al", 10.43, -10.71, 4.47], ["Al", 10.54, -7.54, -4.47], ["Al", 10.54, -7.52, -1.49], ["Al", 10.5, -7.54, 1.47], ["Al", 10.52, -7.52, 4.53], ["Al", 13.47, -13.69, -4.5], ["Al", 10.57, -4.61, -7.56], ["Al", 10.57, -4.56, -4.45], ["Al", 10.57, -4.55, -1.45], ["Al", 10.53, -4.56, 1.46], ["Al", 10.51, -4.55, 4.54], ["Al", 10.5, -1.64, -4.53], ["Al", 10.53, -1.56, -1.51], ["Al", 10.51, -1.58, 1.51], ["Al", 13.43, -7.65, -7.49], ["Al", 10.49, 1.51, 1.44], ["Al", 13.46, -13.72, -1.53], ["Al", 13.49, -10.64, -4.46], ["Al", 13.48, -10.65, -1.49], ["Al", 13.44, -10.65, 1.51], ["Al", 13.03, -10.67, 4.45], ["Al", 13.48, -7.59, -4.5], ["Al", 13.48, -7.58, -1.49], ["Al", 13.5, -7.61, 1.58], ["Al", 13.44, -7.64, 4.51], ["Al", 13.46, -7.66, 7.48], ["Al", 13.47, -4.55, -7.53], ["Al", 13.47, -4.51, -4.5], ["Al", 13.5, -4.53, -1.44], ["Al", 13.49, -4.6, 1.56], ["Al", 13.47, -4.59, 4.52], ["Al", 16.48, -10.68, -4.49], ["Al", 13.46, -1.54, -4.48], ["Al", 13.45, -1.49, -1.5], ["Al", 13.42, -1.47, 1.51], ["Al", 13.06, -1.51, 4.49], ["Al", 13.42, 1.54, 1.48], ["Al", 16.39, -4.55, -7.57], ["Al", 16.42, -13.76, -1.54], ["Al", 16.45, -11.1, -1.5], ["Al", 16.51, -10.75, 1.45], ["Al", 1.91, -13.69, 1.43], ["Al", 16.43, -7.57, -4.53], ["Al", 16.42, -7.23, -1.49], ["Al", 1.49, -10.73, -1.48], ["Al", 1.52, -10.73, 1.55], ["Al", 1.49, -11.1, 4.5], ["Al", 16.42, -4.54, -4.93], ["Al", 16.47, -4.53, -1.05], ["Al", 1.53, -8.04, -1.36], ["Al", 1.51, -7.65, 1.55], ["Al", 4.45, -13.29, -7.53], ["Al", 16.47, -1.51, -4.55], ["Al", 1.5, -4.48, -4.47], ["Al", 1.55, -4.14, -1.51], ["Al", 1.91, -4.49, 1.54], ["Al", 1.52, -1.52, -1.49], ["Al", 4.47, -7.58, -10.48], ["Ru", 14.94, -2.93, 5.88], ["Ru", 14.94, 2.98, 2.97], ["Ru", 3.06, -15.3, -6.07], ["Ru", 3.0, -15.32, -3.04], ["Ru", 2.89, -12.11, -5.97], ["Ru", 2.9, -12.28, -3.11], ["Ru", 3.16, -12.15, -0.09], ["Ru", 3.08, -12.23, 3.01], ["Ru", 2.96, -9.21, -9.09], ["Ru", 2.93, -9.06, -6.02], ["Ru", 3.03, -9.2, -3.01], ["Ru", 3.09, -9.29, 0.11], ["Ru", 2.97, -9.1, 3.09], ["Ru", 2.95, -6.05, -9.08], ["Ru", 2.89, -6.11, -5.91], ["Ru", 3.02, -6.04, -2.87], ["Ru", 3.02, -6.13, -0.03], ["Ru", 3.06, -6.06, 2.96], ["Ru", 3.01, -3.11, -6.06], ["Ru", 3.06, -3.0, -3.01], ["Ru", 3.04, -2.93, 0.07], ["Ru", 3.04, -0.05, 0.07], ["Ru", 5.94, -15.26, -6.06], ["Ru", 5.99, -15.32, -3.07], ["Ru", 5.97, -12.16, -6.0], ["Ru", 6.03, -12.33, -2.99], ["Ru", 6.04, -12.17, 0.01], ["Ru", 6.09, -12.28, 2.92], ["Ru", 6.05, -9.03, -8.85], ["Ru", 6.04, -9.04, -6.0], ["Ru", 6.09, -9.16, -3.13], ["Ru", 5.99, -9.2, 0.02], ["Ru", 6.06, -9.06, 3.1], ["Ru", 6.06, -9.16, 5.93], ["Ru", 6.01, -6.16, -8.92], ["Ru", 5.93, -6.12, -6.04], ["Ru", 5.9, -6.05, -2.94], ["Ru", 5.93, -6.1, -0.05], ["Ru", 5.99, -6.04, 2.96], ["Ru", 6.0, -3.13, -6.06], ["Ru", 6.03, -3.06, -3.0], ["Ru", 6.08, -3.01, 0.06], ["Ru", 6.08, -3.07, 3.02], ["Ru", 6.01, -0.06, 0.03], ["Ru", 8.99, -15.3, -3.09], ["Ru", 9.03, -12.17, -5.94], ["Ru", 9.08, -12.26, -2.87], ["Ru", 8.95, -12.2, 0.0], ["Ru", 8.99, -12.24, 2.88], ["Ru", 8.97, -9.16, -5.9], ["Ru", 8.94, -9.05, -3.06], ["Ru", 8.98, -9.02, -0.01], ["Ru", 8.97, -9.04, 3.1], ["Ru", 8.94, -9.14, 5.93], ["Ru", 9.07, -6.05, -9.04], ["Ru", 9.1, -6.01, -5.99], ["Ru", 9.03, -6.03, -2.94], ["Ru", 8.98, -6.05, 0.0], ["Ru", 9.07, -6.02, 2.97], ["Ru", 9.03, -3.17, -6.03], ["Ru", 9.06, -3.1, -2.97], ["Ru", 9.04, -3.05, 0.0], ["Ru", 9.03, -3.07, 3.0], ["Ru", 9.06, -0.07, 0.0], ["Ru", 12.03, -15.27, -3.09], ["Ru", 12.03, -12.13, -5.91], ["Ru", 11.95, -12.17, -2.93], ["Ru", 11.87, -12.18, -0.06], ["Ru", 11.9, -12.22, 2.9], ["Ru", 11.97, -9.13, -5.96], ["Ru", 12.04, -9.07, -3.01], ["Ru", 12.05, -9.08, 0.04], ["Ru", 11.9, -9.08, 2.97], ["Ru", 11.91, -9.11, 6.0], ["Ru", 12.03, -6.1, -9.02], ["Ru", 12.01, -6.07, -5.99], ["Ru", 12.06, -6.05, -2.98], ["Ru", 12.04, -6.07, 0.03], ["Ru", 12.0, -6.08, 3.02], ["Ru", 12.02, -6.08, 6.02], ["Ru", 12.03, -3.07, -6.0], ["Ru", 12.04, -3.03, -2.98], ["Ru", 12.06, -3.03, 0.03], ["Ru", 11.99, -3.1, 2.98], ["Ru", 11.95, -0.04, 0.01], ["Ru", 11.93, 0.02, 2.95], ["Ru", 14.94, -15.24, -3.04], ["Ru", 14.94, -12.21, -3.03], ["Ru", 14.87, -12.22, 0.06], ["Ru", 14.96, -12.13, 3.06], ["Ru", 14.97, -9.16, -5.92], ["Ru", 15.04, -9.11, -2.92], ["Ru", 15.03, -9.15, -0.03], ["Ru", 15.04, -9.23, 3.02], ["Ru", 14.95, -9.25, 5.89], ["Ru", 14.88, -6.08, -6.0], ["Ru", 15.03, -5.92, -3.03], ["Ru", 14.93, -6.1, 0.08], ["Ru", 15.01, -6.16, 3.11], ["Ru", 15.07, -6.11, 6.06], ["Ru", 14.92, -2.99, -6.04], ["Ru", 15.04, -3.03, -2.95], ["Ru", 15.05, -2.94, 0.14], ["Ru", 15.05, -3.02, 3.01], ["Ru", 14.95, 0.1, -0.05], ["Ru", 14.96, -0.05, 3.04]]}, "run_times": ["relaxations with the learned potential PET-MAD, and not DFT, 5 runs (55 to 225 atoms): 30 to 48 s each on 4 vCPUs (AMD EPYC).", "PBEsol relaxation, in VASP, 4 runs (212 to 225 atoms): 862 to 3,738 s each on 32 vCPUs (AMD EPYC).", "r²SCAN single point with optical matrix elements, in VASP, 6 runs (212 to 225 atoms): 1,491 to 3,608 s each on 32 vCPUs (AMD EPYC, Intel Xeon).", "PBEsol single point with optical matrix elements, in VASP, 6 runs (212 to 225 atoms): 1,278 to 2,759 s each on 32 vCPUs (AMD EPYC).", "LDA single point with optical matrix elements, in VASP, 6 runs (212 to 225 atoms): 1,109 to 3,068 s each on 32 vCPUs (AMD EPYC, Intel Xeon)."]}